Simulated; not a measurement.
{"formula": "C15H13ClN2OS", "space_group": "P-1", "property": "Bader charges", "method": {"name": "r²SCAN+rVV10, with Bader's analysis of the density", "program": "our DFT code", "known_error": "In our tests on over 100 crystals, our DFT code's and VASP's mean charges of an element differed by 0.01 e in the median, and by about 0.3 e at most, in perchlorates, where our DFT code's match a calculation with all the electrons."}, "notes": ["Sites are numbered by element in the order of the structure's list, and are given only where an element's atoms differ by 0.05 e or more.", "A Bader charge is not an oxidation state: in a salt it's usually smaller, and in an alloy it also counts how the atoms share the space.", "Our own script averages the atoms' charges, and gives any maximum of the density on a bond between two like atoms of a non-metal or metalloid to those atoms.", "The remaining notes are on the crystal's structure and ground state.", "In a crystal of molecules, the gap in r²SCAN+rVV10 was typically 35 to 45% narrower than by G₀W₀ in our tests."], "values": {"mean_charges_e": {"C": 0.19, "H": 0.1, "O": -1.15, "N": -1.36, "S": -0.07, "Cl": -0.25}, "charges_of_unlike_sites_e": {"C1": -0.01, "C2": 0.42, "C3": 0.01, "C4": 0.03, "C5": 0.01, "C6": 0.37, "C7": -0.01, "C8": -0.05, "C9": 1.4, "C10": -0.02, "C11": 0.82, "C12": -0.03, "C13": -0.02, "C14": 0.0, "C15": -0.02, "H1": 0.06, "H2": 0.08, "H3": 0.07, "H4": 0.09, "H5": 0.07, "H6": 0.05, "H7": 0.06, "H8": 0.08, "H9": 0.07, "H10": 0.09, "H11": 0.47, "H12": 0.08, "H13": 0.06, "N1": -1.41, "N2": -1.32}, "mean_basin_volumes_Å3": {"C": 10.1, "H": 6.3, "O": 13.9, "N": 14.0, "S": 32.9, "Cl": 31.1}}, "structure": {"cell": {"a": 7.401, "b": 8.115, "c": 11.92, "alpha": 75.43, "beta": 82.51, "gamma": 82.87}, "sites": [["C", "2i", 0.0129, 0.0435, 0.1267], ["C", "2i", 0.0388, 0.6483, 0.3711], ["C", "2i", 0.0686, 0.6113, 0.8748], ["C", "2i", 0.1065, 0.3089, 0.1408], ["C", "2i", 0.1491, 0.1376, 0.1398], ["C", "2i", 0.1657, 0.88, 0.8844], ["C", "2i", 0.2048, 0.7067, 0.8878], ["C", "2i", 0.2269, 0.8291, 0.573], ["C", "2i", 0.2707, 0.241, 0.6362], ["C", "2i", 0.2618, 0.9433, 0.4655], ["C", "2i", 0.3412, 0.1315, 0.8327], ["C", "2i", 0.3546, 0.6915, 0.6102], ["C", "2i", 0.4232, 0.92, 0.3952], ["C", "2i", 0.447, 0.2162, 0.5665], ["C", "2i", 0.482, 0.3294, 0.4582], ["H", "2i", 0.0329, 0.551, 0.3236], ["H", "2i", 0.0459, 0.9108, 0.1243], ["H", "2i", 0.0842, 0.7642, 0.3111], ["H", "2i", 0.1001, 0.4769, 0.8757], ["H", "2i", 0.1291, 0.6023, 0.4394], ["H", "2i", 0.1022, 0.8482, 0.629], ["H", "2i", 0.1655, 0.0535, 0.4374], ["H", "2i", 0.2876, 0.0778, 0.1475], ["H", "2i", 0.3296, 0.6013, 0.6933], ["H", "2i", 0.3426, 0.6463, 0.8986], ["H", "2i", 0.3857, 0.9211, 0.965], ["H", "2i", 0.3815, 0.4343, 0.4275], ["H", "2i", 0.4517, 0.0123, 0.3135], ["O", "2i", 0.1381, 0.316, 0.5694], ["N", "2i", 0.232, 0.1988, 0.7465], ["N", "2i", 0.3072, 0.9744, 0.8973], ["S", "2i", 0.5033, 0.7571, 0.1342], ["Cl", "2i", 0.2773, 0.4243, 0.1606]], "relaxed_in": "r²SCAN+rVV10", "starting_structure": "a measured one from the Crystallography Open Database"}, "ground_state": {"method": "r²SCAN+rVV10", "program": "our DFT code", "energy_above_hull_meV_per_atom": 254, "magnetic_order": "none"}, "notes_on_the_results": {"notes": ["The remaining notes are on the crystal's structure and ground state.", "Its volume ends 7% smaller than in the measured structure from which it began. The calculation leaves out thermal and zero-point expansion."]}, "run_times": {"this_property": ["Our DFT code, r²SCAN+rVV10 single point with Bader charges (66 atoms, 72 k-points): 80 s on 16 vCPUs (Intel Xeon)."]}}